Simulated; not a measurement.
{"formula": "Sc2Rh3Sn", "space_group": "P-3m1", "property": "Bader charges", "method": {"name": "r²SCAN, with Bader's analysis of the density", "program": "our DFT code", "known_error": "In our tests on over 100 crystals, our DFT code's and VASP's mean charges of an element differed by 0.01 e in the median, and by about 0.3 e at most, in perchlorates, where our DFT code's match a calculation with all the electrons."}, "notes": ["A Bader charge is not an oxidation state: in a salt it's usually smaller, and in an alloy it also counts how the atoms share the space.", "Our own script averages the atoms' charges, and gives any maximum of the density on a bond between two like atoms of a non-metal or metalloid to those atoms.", "Electrons between the atoms, as in an electride, count as an atom's unless the density has a maximum there.", "The values leave out spin–orbit coupling."], "structure": {"cell": {"a": 4.531, "c": 5.545}, "sites": [["Sc", "2d", "1/3", "2/3", 0.1761], ["Rh", "1a", 0, 0, 0], ["Rh", "2d", "1/3", "2/3", 0.6813], ["Sn", "1b", 0, 0, 0.5]], "relaxed_in": "r²SCAN", "starting_structure": "a calculated one from the Alexandria database"}, "values": {"mean_charges_e": {"Sc": 1.59, "Rh": -1.16, "Sn": 0.3}, "mean_basin_volumes_Å3": {"Sc": 9.8, "Rh": 20.4, "Sn": 17.7}}, "ground_state": {"method": "r²SCAN", "program": "our DFT code", "energy_above_hull_meV_per_atom": 15, "magnetic_order": "none"}, "run_times": {"this_property": ["Our DFT code, r²SCAN single point with Bader charges (6 atoms, 972 k-points): 16 s on 4 vCPUs (AMD EPYC)."]}}